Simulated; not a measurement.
{"formula": "Hf2ON2", "space_group": "I4/mmm", "property": "point defect", "of": {"defect": "Nb on Hf's site"}, "method": {"name": "r²SCAN supercell at one k-point, searched from several starting structures in PBEsol, relaxed in VASP, given its energies by single points in our DFT code, corrected for its size, and set against HSE06's band edges", "program": "VASP 6.6.1 for the supercells' structures, with our DFT code for their energies, our DFT code for the band edges and the permittivity, and pydefect 0.10.1 for the correction", "known_error": "Twenty donors' levels were 0.15 eV from measured ones on average, but the seven deeper than 0.1 eV were 0.4 off and the worst 1.4; formation energies were 0.5 eV off for Schottky and Frenkel pairs, nearly all in halides, and a like calculation of neutral oxygen vacancies was 0.8 eV off. All those tests but the oxygen vacancies' had VASP's energies for the supercells, and not our DFT code's. The cells weren't relaxed again in our DFT code, which would usually change the energies only slightly. A capture's relaxation and emission peak are more sensitive to that."}, "notes": ["Charges from +1 to −1 were calculated, in a supercell of 60 atoms whose images lie 10.9 Å apart. There, at one mean-value k-point, away from Γ, VASP relaxed eight defect structures with PBEsol, and then, with r²SCAN, the best at each charge that the defect held. A relaxation stops, often at its first step in the second functional, once it is predicted to gain under 4 meV more in the first or 8 meV in the second, and that gain is counted. One that runs out of steps may have up to 50 meV left. The size correction (after Kumagai and Oba) uses a static permittivity of 6.4 to 15.0 by axis.", "Where Nb has a partly filled d or f shell, its levels are less sure, since r²SCAN misplaces such a shell.", "The remaining notes are on the crystal's structure and ground state.", "The gap in r²SCAN is typically 20 to 30% too narrow, by our tests."], "caution": "Some of these results are doubtful; see the notes after them.", "structure": {"cell": {"a": 3.991, "c": 10.852}, "sites": [["Hf", "4e", 0, 0, 0.179], ["O", "2a", 0, 0, 0], ["N", "4d", 0, 0.5, 0.25]], "relaxed_in": "r²SCAN", "starting_structure": "a calculated one from the Open Quantum Materials Database"}, "values": {"host_band_gap_eV": 3.02, "stable_charges": [1, 0], "further_charges_may_be_stable": true, "transition_levels": [{"charges": "+1/0", "above_valence_band_eV": 2.43, "below_conduction_band_eV": 0.6, "kind": "electron localised at the defect"}], "formation_energy_with_fermi_level_at_valence_band_top_eV": {"+1": -1.32, "0": 1.11, "-1": 4.55}, "formation_energy_with_fermi_level_in_mid_gap_eV": 0.2, "growth_for_these_energies": {"favours_the_defect": "most", "chemical_potentials_from_elements_at_0_K_eV": {"Nb": -1.63, "Hf": -3.0}, "in_equilibrium_with": ["the phases into which the crystal would decompose, in its place", "N₂ gas at 1000 K and 1 bar", "solid Hf₃O₃N₂ from our own calculations", "solid NbN from the Materials Project"]}, "unpaired_electrons": {"+1": 0, "0": 1}, "capture_of_a_carrier": {"charge_before": 0, "captures": "hole", "zero_phonon_line_eV": 2.43, "relaxation_energy_eV": 0.56, "mean_phonon_energy_meV": 83, "huang_rhys_factor": 6.7, "classical_barrier_to_nonradiative_capture_eV": 1.56, "emission_peak_if_radiative_eV": 1.87, "emission_width_at_300_K_eV": 0.53}}, "ground_state": {"method": "r²SCAN", "program": "our DFT code", "energy_above_hull_meV_per_atom": 46, "magnetic_order": "none"}, "notes_on_the_results": {"notes": ["Aligned by the mean electrostatic potential, HSE06's valence-band top lies 0.43 eV below r²SCAN's, and its conduction-band bottom 0.21 eV above r²SCAN's, whose gap is 2.38 eV with the supercell's settings. These values leave out spin–orbit coupling, which hardly changes the ground state's gap. Unless it is said below, a deep level stays put while those edges move, so its depth changes by that edge's shift.", "The formation energies and levels are from single points in our DFT code with r²SCAN, at the same k-point, on the structures that VASP relaxed: the perfect cell's and the defect's at charges of +1, 0 and −1, and also as the trapped electron distorts it. The elements' energies are our DFT code's too, as the chemical potentials are. The structures, the spins, the orbitals that decide which states count and the relaxation that follows a capture are VASP's. So are r²SCAN's own gap and band edges above.", "At the level (+1/0) the electron is localised on a single Nb (one with 4 N and 1 O neighbours). Its energy is taken from the orbital that it fills, in the distorted cell with that orbital empty, since r²SCAN would spread it out, and moves with the conduction-band bottom from r²SCAN to HSE06. It isn't known whether the defect can turn negative, since no starting structure put a second electron into the first one's distortion.", "At a charge of +1, it has 1 O at 1.88 Å and 4 N at 2.08 Å, where Hf had 1 O at 1.94 Å and 4 N at 2.14 Å. At a charge of 0 the defect has the localised electron. 63% of its orbital is on one Nb. The Nb's bond to O, of 1.88 Å, hardly changes, and its 4 bonds to N, of 2.08 Å, lengthen by 0.07 Å.", "These energies put the crystal 43 meV per atom above its competing phases of other formulas, so it is taken as level with them, which narrows the chemical potentials' range or fixes them.", "At a charge of 0 the defect can capture a hole from the valence-band top, which frees 2.43 eV. The atoms then move, by 1.0 amu^½ Å in mass-weighted distance, and give 0.56 eV to phonons, so the emission peaks at 1.87 eV. Of that relaxation, 0.23 eV is the correction for the cell's size, mostly for the ions' polarisation beyond it. The motion and its forces are only those within the cell. By the forces that set off that motion, the phonons' mean energy is 83 meV, and so the Huang–Rhys factor is 6.7. That makes the band 0.51 eV wide at half its height in the cold, and 0.53 eV at 300 K. The two states' parabolas cross 1.6 eV up, which is the classical barrier to capture without light. Any error in HSE06's gap passes into these energies. Stiff modes rule the phonons' mean energy, so the Huang–Rhys factor is a lower bound. In our tests in GaN, this method's emission peaks were 0.15 to 0.9 eV too low.", "N₂ and O₂ are taken as no richer than at 1000 K and 1 bar, and all else is at 0 K. With the Fermi level less than 1.32 eV above the valence-band top its energy is below zero, so it would form until it had pushed the Fermi level back.", "Only the nearest neighbours are listed, so longer bonds may be left out. HSE06 often makes so wide a gap too narrow, by a few tenths of an eV or, in the widest, by over 2 eV, so levels may lie further from one edge or both than is given, and one just inside the true gap may be missed. The edges' error also passes into the formation energies of charged states, and of those with a shallow or localised carrier.", "The remaining notes are on the crystal's structure and ground state.", "The crystal's relaxation began in space group C2/m with 5 atoms in the primitive cell, and ended within 0.03 Å of the higher symmetry of space group I4/mmm.", "The crystal lies 46 meV per atom above another structure of this formula, one from the Materials Project in space group P1."]}, "run_times": {"this_property": ["Our DFT code, r²SCAN single point, 7 runs: from 4 s (5 atoms, 128 k-points) to 2.1 min (60 atoms, 1 k-point, spin-polarised) on 4 vCPUs, summing to 4.7 min.", "Our DFT code, HSE06 single point with band energies (5 atoms, 128 k-points, bands at 5 k-points): 42 s on 16 vCPUs (AMD EPYC).", "Our DFT code, r²SCAN single point with band energies, 2 runs (5 atoms, 243 k-points): 5 s (bands at 4 k-points) and 12 s (bands at 22 k-points) on 4 vCPUs.", "Our DFT code, r²SCAN DFPT Γ-point phonons, permittivity and Born charges with their ground state (5 atoms, 192 k-points, 768-point k-mesh for the field's response in a reduced basis, 2,160-point k-mesh for the sum of the electric susceptibility): 2.3 min on 16 vCPUs (AMD EPYC).", "pydefect, finite-size charge corrections, 15 runs: 2 to 4 s each on 4 vCPUs, summing to 42 s.", "Its runs, timed or not, include those on the perfect crystal, and any on an element, but not those behind its hull of competing phases."]}}